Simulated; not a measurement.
{"formula": "ZnCrO(PO4)", "space_group": "C2/c", "property": "altermagnetism and spin splitting", "method": {"name": "r²SCAN+U (U = 1 eV on Cr)", "program": "dft", "known_error": "Its classing of a given order agreed with a second analysis for all 137 antiferromagnets in our tests, so it is as sure as the calculated order and structure."}, "notes": ["The remaining notes are on the crystal's structure and ground state.", "In our tests on oxides, the gap in r²SCAN with a U missed measured ones by 0.5 eV on average, and was about as often too wide as too narrow.", "r²SCAN+U can choose the wrong magnetic order, or give one to a crystal that really has none."], "values": {"is_altermagnet": false, "largest_spin_moment_within_a_sphere_μB": 2.35, "best_other_order_less_best_altermagnet_meV_per_magnetic_atom": -1.3}, "structure": {"cell": {"a": 7.211, "b": 7.954, "c": 7.12, "beta": 118.22}, "sites": [["Zn", "4e", 0, 0.3135, 0.25], ["Cr", "4a", 0, 0, 0], ["P", "4e", 0, 0.6479, 0.25], ["O", "4e", 0, 0.0842, 0.25], ["O", "8f", 0.0272, 0.2445, 0.5864], ["O", "8f", 0.1836, 0.4806, 0.8592]], "relaxed_in": "r²SCAN+U (U = 1 eV on Cr)", "starting_structure": "a calculated one from the Materials Project"}, "ground_state": {"method": "r²SCAN+U", "program": "dft", "energy_above_hull_meV_per_atom": 54, "magnetic_order": "antiferromagnetic"}, "notes_on_the_results": {"notes": ["In the calculated order, spins are opposed in all of the Cr–Cr pairs at 3.56 Å. The real crystal's pattern can be another.", "It isn't an altermagnet, since a translation takes one spin's atoms to the other's, which makes the two spins' bands the same at every k-point. Of the orders that were searched, the best altermagnet lies 1.3 meV per Cr higher. That compares the best order of each sort on the structure and k-points of the search's rougher runs, and so leaves out what each gains by relaxing.", "The remaining notes are on the crystal's structure and ground state.", "The crystal's relaxation began in space group Cc with 16 atoms in the primitive cell, and ended within 0.03 Å of the higher symmetry of space group C2/c."]}}